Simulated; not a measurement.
{"formula": "GaPSe4", "space_group": "C2/c", "property": "electric field gradients and quadrupole couplings", "method": {"name": "r²SCAN+rVV10", "program": "dft", "known_error": "In our tests on 74 crystals, 83 quadrupole couplings of various elements lay typically 10% from the measured ones, and within 25% four times in five, though small ones can be far off."}, "notes": ["The gradients are for atoms at rest. Vzz is the tensor's principal value of largest size. A coupling is the size of eQVzz/h, for the isotope's tabulated quadrupole moment Q (Stone, IAEA, INDC(NDS)-0833, 2021). A site's number counts its element's sites in the structure's order.", "The remaining notes are on the crystal's structure and ground state.", "The gap in r²SCAN+rVV10 is typically 20 to 30% too narrow, by our tests."], "caution": "Some of these results are doubtful; see the notes after them.", "structure": {"cell": {"a": 11.02, "b": 6.049, "c": 11.066, "beta": 114.91}, "sites": [["Ga", "4e", 0, 0.0684, 0.25], ["P", "4e", 0, 0.5678, 0.25], ["Se", "8f", 0.0463, 0.2049, 0.9222], ["Se", "8f", 0.1731, 0.3423, 0.2954]], "relaxed_in": "r²SCAN+rVV10", "starting_structure": "a calculated one from the Open Quantum Materials Database"}, "values": {"sites": {"Ga": {"Vzz_1e21_V_per_m2": -1.89, "asymmetry": 0.88, "Vzz_axis": "along b", "isotope": "69Ga", "quadrupole_coupling_size_MHz": 7.8, "highest_NQR_line_MHz": 4.37}, "P": {"Vzz_1e21_V_per_m2": -0.115, "asymmetry": 0.04}, "Se1": {"Vzz_1e21_V_per_m2": 43.0, "asymmetry": 0.81}, "Se2": {"Vzz_1e21_V_per_m2": 42.9, "asymmetry": 0.83}}}, "ground_state": {"method": "r²SCAN+rVV10", "program": "dft", "energy_above_hull_meV_per_atom": 36, "magnetic_order": "none"}, "notes_on_the_results": {"notes": ["By Löwdin's projections, Ga's p orbital along the axis of Vzz holds 0.55 electrons, and the two across it 0.58 each on average. These counts move charge from anions to cations, so they compare only between sites with like neighbours, and to about 0.03 electron. In our tests an imbalance of under 0.2 electron followed the gradient poorly.", "Where the asymmetry is near 1, Vzz's sign and axis say little.", "The remaining notes are on the crystal's structure and ground state.", "The crystal's relaxation began in space group P-1 with 12 atoms in the primitive cell, and ended within 0.03 Å of the higher symmetry of space group C2/c.", "The crystal lies 36 meV per atom above another structure of this formula, one built by analogy with a form of GaPS₄, in space group P2_1/c."]}, "run_times": {"this_property": ["r²SCAN+rVV10 single point with electric field gradients (12 atoms, 120 k-points): 10 s on 16 vCPUs (AMD EPYC).", "r²SCAN+rVV10 single point (12 atoms, 120 k-points): 24 s on 16 vCPUs (Intel Xeon).", "Together these used 9.1 vCPU-minutes."]}}